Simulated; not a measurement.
{"material": "amorphous Si₄₀Al₃₁Hf₂₉ oxynitride with 26% N", "nominal_atomic_percent": {"Al": 11.77, "Hf": 11.02, "N": 16.12, "O": 45.89, "Si": 15.19}, "how_its_cells_were_made": "The learned potential PET-MAD-S 1.6 cooled 6 melts of about 100 atoms (starting temperature 3600 to 4400 K) at 80 to 98 K/ps, with its pressure corrected to DFT's, to 45% of their starting temperature, and then to 300 K in a few ps. VASP, in r²SCAN+rVV10 without spin, then relaxed each glass's atoms and volume at 0 K. Springs kept the hot anions from pairing. So fast a quench leaves more disorder than a real glass has, and the composition may really crystallise or unmix.", "cell": "Number 5 of 6. One cell's values scatter about the glass's.", "atoms_in_the_cell": {"Al": 12, "Hf": 11, "N": 16, "O": 46, "Si": 15}, "structure": {"method": "A learned potential's quench, last relaxed in r²SCAN+rVV10 by our DFT code.", "cubic_cell_side_angstrom": 10.662, "positions_angstrom": {"Al": [[6.68, 5.23, 5.26], [1.26, 0.77, 10.3], [9.46, 6.57, 4.93], [8.89, 0.72, 4.13], [9.31, 3.67, 5.71], [1.09, 7.94, 5.03], [8.67, 10.43, 0.38], [7.14, 2.67, 3.36], [4.66, 3.1, 5.11], [3.82, 2.64, 9.9], [9.11, 4.07, 8.39], [4.62, 0.57, 4.22]], "Hf": [[6.46, 3.0, 7.79], [1.78, 4.28, 0.46], [5.39, 4.75, 2.04], [3.74, 10.43, 1.11], [4.45, 7.88, 4.02], [1.74, 3.44, 7.64], [5.55, 7.79, 0.89], [3.95, 5.95, 6.66], [2.83, 8.9, 9.02], [1.88, 4.83, 4.09], [2.23, 7.35, 1.79]], "N": [[3.8, 10.0, 7.43], [5.53, 0.7, 1.32], [3.83, 8.56, 2.12], [10.64, 0.83, 3.45], [4.29, 8.99, 10.31], [5.54, 4.13, 6.36], [0.96, 2.65, 10.23], [1.27, 10.27, 8.87], [2.96, 4.28, 9.27], [2.9, 7.69, 5.8], [2.6, 4.56, 6.13], [6.1, 5.76, 0.39], [3.78, 3.39, 1.04], [8.46, 5.29, 5.61], [3.81, 3.84, 3.65], [0.74, 8.54, 3.09]], "O": [[2.96, 6.88, 8.41], [0.51, 5.44, 10.06], [0.55, 6.26, 4.73], [1.63, 2.92, 2.51], [5.08, 5.82, 8.65], [9.04, 3.33, 9.95], [5.47, 6.61, 5.38], [9.68, 7.18, 8.98], [7.08, 9.19, 1.37], [5.53, 6.73, 2.67], [9.86, 10.5, 7.06], [9.88, 2.95, 1.8], [5.77, 1.94, 4.21], [9.62, 9.58, 1.81], [5.66, 2.62, 9.82], [3.91, 1.5, 5.69], [8.4, 10.0, 5.0], [8.07, 8.55, 7.27], [1.11, 1.65, 6.98], [3.58, 2.15, 8.12], [1.42, 9.79, 6.09], [1.33, 7.9, 10.52], [0.13, 3.52, 4.4], [10.5, 4.12, 7.3], [8.54, 2.43, 4.5], [6.68, 3.07, 1.62], [7.76, 0.8, 2.75], [3.67, 9.79, 4.68], [8.32, 2.93, 7.18], [7.49, 4.88, 8.64], [3.47, 1.12, 2.92], [3.0, 6.54, 3.54], [7.68, 1.14, 10.63], [10.1, 0.84, 0.21], [9.85, 7.12, 1.01], [5.77, 9.9, 3.62], [5.87, 1.19, 7.36], [8.87, 7.34, 3.44], [3.1, 1.04, 10.38], [8.72, 9.43, 9.69], [1.54, 10.5, 1.3], [1.36, 5.47, 2.08], [7.03, 7.45, 9.37], [6.61, 4.39, 3.67], [3.42, 6.23, 0.38], [10.08, 8.12, 5.77]], "Si": [[0.13, 2.49, 3.09], [9.08, 9.33, 6.28], [6.39, 1.9, 0.47], [4.27, 0.96, 7.23], [10.03, 2.49, 0.19], [9.82, 7.99, 2.37], [8.39, 8.19, 8.82], [6.55, 10.43, 2.3], [0.01, 6.95, 10.25], [3.6, 5.8, 9.48], [3.03, 9.36, 6.09], [3.31, 2.7, 2.52], [0.45, 10.18, 2.47], [0.77, 0.12, 7.35], [6.55, 5.89, 9.48]]}}, "density": {"method": "The volume that VASP's r²SCAN+rVV10 gave after the learned potential's quench.", "known_error": "It was 4% from the measured density (root mean square) in 45 oxide glasses and dense films.", "g_per_cm3": 5.03}, "thermal_conductivity": {"method": "Calculated by the harmonic theory of Allen and Feldman, in r²SCAN+rVV10 without spin, by our plane-wave PAW DFT code. That relaxed the cell's atoms again at its volume, to 0.003 eV/Å, and found its force constants by perturbation theory, at 500 eV and Γ. They were interpolated to 4×4×4 wavevectors, with the long-ranged forces of the Born charges. A mode's diffusivity sums its couplings to the others by the heat flux, and we gave that sum's delta function a Gaussian's standard deviation of 1.5 meV, which is four spacings of the lower half of the modes. The modes have Bose–Einstein statistics, and the structure is frozen at every temperature. Anharmonicity, the long free paths of sound waves, any electrons' heat and a film's interfaces are left out.", "known_error": "It usually reads low, and it failed its check on films. For about 55 bulk oxide glasses at room temperature, it gave a median 0.8 of the measured value, and 0.65 to 1.1 for eight in ten. About a quarter of those were measured as diffusivities, which we multiplied by our own heat capacities. For 19 oxide and nitride films the median was 0.8 too, but that range was 0.5 to 1.6, and it predicted the changes between one laboratory's films no better than assuming none. In–Zn and In–Ga–Zn oxides read 0.45 to 0.75, and no oxide of Hf or Zr could be checked. Other temperatures are nearly unchecked, and the cold values can be much lower still, as Si₃N₄'s was at 100 K.", "at_300_k_w_per_m_k": 0.817, "along_x_y_and_z_at_300_k_w_per_m_k": [0.727, 0.873, 0.852], "by_temperature_w_per_m_k": {"100 K": 0.346, "150 K": 0.513, "200 K": 0.644, "250 K": 0.743, "300 K": 0.817, "400 K": 0.917, "500 K": 0.976, "600 K": 1.01}}, "dielectric_response": {"method": "Perturbation theory in r²SCAN+rVV10 by our DFT code, on a shifted 2×2×2 mesh, with the ions' part from the harmonic modes at Γ. One soft mode can dominate that part in a cell.", "known_error": "These weren't themselves checked against measurements. In 356 oxide cells both constants were a median 2% above those of a method in VASP, whose static constant erred by about 25% against measured oxides. That one was 1.6 to 1.8 times too high for five of nine films with much La or Zr, and only 0.4 to 0.6 of the four highest measured constants, those of Nb₂O₅, SrTa₂O₆, LaLuO₃ and a bismuth borate.", "electronic_dielectric_constant": 3.53, "static_dielectric_constant": 10.6, "mean_born_charges_e": {"Al": 2.91, "Hf": 4.4, "N": -2.48, "O": -2.02, "Si": 3.28}}, "run_times": ["r²SCAN+rVV10 relaxation, perturbation theory with a field and Allen–Feldman sums in our DFT code (100 atoms): 915 s on 16 vCPUs (AMD EPYC)."]}